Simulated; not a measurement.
{"formula": "Fr2LiPuI6", "space_group": "Fm-3m", "property": "electric field gradients and quadrupole couplings", "method": {"name": "r²SCAN+U (U = 1 eV on Pu)", "program": "dft", "known_error": "In our tests on 74 crystals, none a known magnet or with a U, 83 quadrupole couplings lay typically 10% from the measured ones, but small ones can be far off, and in four salts with nearly degenerate d orbitals Fe's Mössbauer splittings were mostly 1.6 to 3 times too large."}, "notes": ["The gradients are for atoms at rest. Vzz is the tensor's principal value of largest size. A coupling is the size of eQVzz/h, for the isotope's tabulated quadrupole moment Q (Stone, IAEA, INDC(NDS)-0833, 2021).", "Spin–orbit coupling is left out, which can move the gradients at and beside Pu and I. In our tests it moved some heavy elements' by next to nothing, and Bi's in Bi₂Se₃ by over half.", "We haven't compared a gradient at Fr with measurement, so the known error doesn't cover it.", "The remaining notes are on the crystal's structure and ground state.", "Nearly all the compounds of Fr from which the hull is built are copies of like elements' compounds, so a missing competing phase is likelier than usual.", "With spin–orbit coupling a gap in r²SCAN+U is usually too narrow, so it needn't be nearer the real one than the gap without.", "r²SCAN+U can choose the wrong magnetic order, or give one to a crystal that really has none."], "caution": "The crystal's structure or ground state is in some doubt; see the notes after the results.", "values": {"sites": {"Fr": {"Vzz_1e21_V_per_m2": -0.124, "asymmetry": 0.0}, "Li": {"Vzz_1e21_V_per_m2": -0.012, "asymmetry": 0.0, "isotope": "7Li", "quadrupole_coupling_size_MHz": 0.012, "highest_NQR_line_MHz": 0.006}, "Pu": {"Vzz_1e21_V_per_m2": null}, "I": {"Vzz_1e21_V_per_m2": 16.4, "asymmetry": 0.05, "Vzz_axis": "along ⟨100⟩ (along its bonds to Li and Pu)", "isotope": "127I", "quadrupole_coupling_size_MHz": 272, "highest_NQR_line_MHz": 81.7}}}, "structure": {"cell": {"a": 12.179}, "sites": [["Fr", "8c", 0.25, 0.25, 0.25], ["Li", "4a", 0, 0, 0], ["Pu", "4b", 0.5, 0.5, 0.5], ["I", "24e", 0.2462, 0, 0]], "relaxed_in": "r²SCAN+U (U = 1 eV on Pu)", "starting_structure": "a guess, made by putting other elements into another crystal's structure, with its cell estimated from like compounds, by learned potentials and a fit to DFT's volumes"}, "ground_state": {"method": "r²SCAN+U", "program": "dft", "energy_above_hull_meV_per_atom": 0, "magnetic_order": "ferromagnetic", "kind_of_order_is_decided_in_this_method": false}, "notes_on_the_results": {"notes": ["In 10²¹ V/m², Vzz comes out as +4.82 (asymmetry 0.00) at Pu. That isn't given as a value, since the f shell may be partly filled, and this calculation can't be relied on for which of its orbitals are filled.", "Among the atoms of I, Vzz lies along 3 different directions.", "By Löwdin's projections, I's p orbital along the axis of Vzz holds 1.74 electrons, and the two across it 1.87 each on average. These counts move charge from anions to cations, so they compare only between sites with like neighbours, and to about 0.03 electron. In our tests an imbalance of under 0.2 electron followed the gradient poorly.", "The gradients are those of the magnetic state, whose order, uneven filling of the orbitals or slight distortion can give a site a gradient or an asymmetry that the structure's symmetry forbids. Where it makes a site's atoms differ, the largest is given. Vzz runs from +12.7 to +16.4 at I. An NQR line leaves out the hyperfine field of that order, which would split it.", "The remaining notes are on the crystal's structure and ground state.", "The competing phase LiI in space group P6_3mc has its ions in tetrahedra, and isn't the usual form, which is rock salt.", "The ground state's moments on plutonium are the spins alone, without the orbital moments that spin–orbit coupling brings. The real moments on plutonium, and their order, may be quite different, or they may vanish.", "The magnetic order is undecided, since the lowest states are too close to rank with confidence. The spins lie 8.6 Å or more apart and hardly couple, so they would be paramagnetic at all but the lowest temperatures.", "The gap depends on the order: in r²SCAN+U and on the same k-points, another state, with opposed spins and no net moment, has a gap that is 0.12 eV wider.", "An order of the f orbitals shifts atoms by up to 0.01 Å, which is averaged out in the structure that is given.", "The electrons with a U may settle in several states, and this is the lowest that a search found in this cell."]}, "run_times": {"this_property": ["r²SCAN+U single point with electric field gradients (10 atoms, 108 k-points, spin-polarised): 3.4 min on 4 vCPUs (Intel Xeon).", "r²SCAN+U single point (10 atoms, 108 k-points, spin-polarised): 3.8 min on 4 vCPUs (Intel Xeon).", "Together these used 29 vCPU-minutes."]}}